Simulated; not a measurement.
{"formula": "NiPd2Zn3", "space_group": "P4/mmm", "property": "surface energy and work function", "of": {"face": "(1 0 3)", "termination": "NiPd2Zn3, with NiPd2Zn3 at 2.14 Å beneath it as cut"}, "method": {"name": "r²SCAN on a slab", "program": "dft", "known_error": "In our r²SCAN tests, work functions were 0.2 eV too low on average and up to 0.7 (37 faces of 16 crystals), and five elements' mean surface energies within 21% of measurement; compounds' are untested."}, "notes": ["The slab has no spin, so any moment that Ni would take up at the face is left out.", "The surface stress is rough: in our test on one face of a metal, it went from 0.8 to 1.9 N/m with the mesh and the thickness.", "The cut breaks 21.7 Pd–Zn (2.63 to 2.64 Å), 10.8 Ni–Zn (2.49 Å), 10.8 Zn–Zn (2.85 to 2.93 Å), 5.4 Pd–Pd (2.85 Å) and 2.7 Ni–Ni (2.85 Å) bonds per nm², for the two new faces together.", "The slab is bare and stoichiometric. A learned potential (PET-OMat) chose its cut and starting positions, from which r²SCAN relaxed it. A reconstruction may have been missed, and no other thickness was tried."], "values": {"surface_energy_J_per_m2": 1.43, "work_function_eV": 4.76, "tensile_surface_stress_averaged_over_directions_N_per_m": 2.4, "outer_atoms_move_out_from_slab_middle_A": {"Zn": 0.08, "Pd": -0.07, "Ni": -0.24}}, "structure": {"cell": {"a": 2.847, "c": 9.735}, "sites": [["Ni", "1a", 0, 0, 0], ["Pd", "2g", 0, 0, 0.325], ["Zn", "1d", 0.5, 0.5, 0.5], ["Zn", "2h", 0.5, 0.5, 0.1504]], "relaxed_in": "r²SCAN", "starting_structure": "a calculated one from the Alexandria database", "slab": {"atoms": 30, "thickness_A": 10.7, "surface_cell": {"a": 2.85, "b": 12.95, "gamma": 90.0}}}, "ground_state": {"method": "r²SCAN", "program": "dft", "energy_above_hull_meV_per_atom": 16, "magnetic_order": "none"}, "run_times": {"this_property": ["The learned potential PET-OMat, first guess at the structure, which DFT may not use (6 atoms): 10 s on 4 vCPUs (Intel Xeon).", "The learned potential PET-OMat, screening and relaxations of candidate slabs, 3 runs (at most 96 atoms): from 33 s (1 face) to 3.6 min (14 faces) on 16 vCPUs (AMD EPYC), summing to 5.5 min.", "r²SCAN relaxation in a fixed cell, 5 runs (cell with vacuum): from 21 s (12 atoms, 169 k-points, 3 steps) to 65 s (48 atoms, 26 k-points, 3 steps) on 16 vCPUs (Intel Xeon), summing to 3.9 min.", "r²SCAN single point, 6 runs: from 24 s (12 atoms, 1,330 k-points) to 83 s (48 atoms, 57 k-points, cell with vacuum) on 16 vCPUs (Intel Xeon), summing to 5.4 min.", "r²SCAN single point, 4 runs: from 24 s (6 atoms, 2,527 k-points) to 74 s (6 atoms, 2,945 k-points) on 4 vCPUs (Intel Xeon), summing to 3.4 min.", "Together these used 4.2 vCPU-hours.", "These runs were for 5 cuts of its faces together."]}}